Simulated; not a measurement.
{"series": "Ions by the loss of Br from TaClₙBr, in the gas", "what_changes": "the number of Cl ligands, n", "about": "These values are gathered from the members' own records, and the series may have further members that aren't given here. A pair of members is compared in the methods that have both. The methods disagree on it if two put it in opposite orders, each by more than any stated margin, and it's otherwise too close to tell if one is within that margin. Signs are counted likewise. A percentage is null where the mean size is within the margin. Agreement between methods doesn't show that they're right.", "quantities": [{"quantity": "the threshold at 0 K of dissociative attachment, with the electron on what is lost, in eV", "methods_and_checks": ["A threshold is the least energy that an electron has to bring for the parts at rest, with no barrier or resonance calculated, and a negative one means that the step gives out energy. Single points in PySCF, in a triple-zeta basis with diffuse functions (quadruple zeta for CCSD(T)), on ωB97X-D3(BJ) structures, with a shared spin–orbit shift and, unless the value is vertical, zero-point energy. A member may never have been made. Each ion has the lowest form that any start reached. Other isomers weren't searched for, and may lie lower. Thresholds of attachment aren't checked against measurements."], "members": [{"member": "e⁻ + TaBr → Ta + Br⁻", "note": "The methods disagree on the spin of TaBr: the quintet is lower in PBE0-D3(BJ) and r²SCAN-D4, by up to 0.28 eV. The relaxed TaBr is taken as the triplet in every method. The methods disagree on the spin of TaBr: the singlet is lower in r²SCAN-D4, by up to 0.02 eV. The relaxed TaBr is taken as the triplet in every method. Its own record has more doubts.", "ωB97M-V": 0.25, "PBE0-D3(BJ)": 0.38, "r²SCAN-D4": 0.43, "B2GP-PLYP-D3(BJ)": 0.35, "CCSD(T)": 0.3}, {"member": "e⁻ + TaClBr → TaCl + Br⁻", "note": "The methods disagree on the spin of TaClBr: the doublet is lower in ωB97M-V, by up to 0.02 eV. The relaxed TaClBr is taken as the quartet in every method. The methods disagree on the spin of TaCl: the quintet is lower in PBE0-D3(BJ) and r²SCAN-D4, by up to 0.22 eV. The relaxed TaCl is taken as the triplet in every method. Its own record has more doubts.", "ωB97M-V": 0.93, "PBE0-D3(BJ)": 1.36, "r²SCAN-D4": 1.47, "B2GP-PLYP-D3(BJ)": 1.28, "CCSD(T)": 1.07}, {"member": "e⁻ + TaCl2Br → TaCl2 + Br⁻", "note": "The methods disagree on the spin of TaCl2Br: the singlet is lower in ωB97M-V, by up to 0.04 eV. The relaxed TaCl2Br is taken as the triplet in every method. The methods disagree on the spin of TaCl2: the doublet is lower in ωB97M-V, by up to 0.03 eV. The relaxed TaCl2 is taken as the quartet in every method.", "ωB97M-V": 0.81, "PBE0-D3(BJ)": 0.8, "r²SCAN-D4": 0.83, "B2GP-PLYP-D3(BJ)": 0.89, "CCSD(T)": 0.72}, {"member": "e⁻ + TaCl3Br → TaCl3 + Br⁻", "note": "The methods disagree on the spin of TaCl3: the triplet is lower in PBE0-D3(BJ), by up to 0.03 eV. The relaxed TaCl3 is taken as the singlet in every method. In ωB97M-V, TaCl3 is a mixture of spins (⟨S²⟩ is 0.43, against 0.00 for a pure singlet), and no energy is corrected for that.", "ωB97M-V": 0.29, "PBE0-D3(BJ)": 0.5, "r²SCAN-D4": 0.47, "B2GP-PLYP-D3(BJ)": 0.55, "CCSD(T)": 0.34}, {"member": "e⁻ + TaCl4Br → TaCl4 + Br⁻", "ωB97M-V": -0.49, "PBE0-D3(BJ)": -0.29, "r²SCAN-D4": -0.22, "B2GP-PLYP-D3(BJ)": -0.13, "CCSD(T)": -0.35}], "agreement": {"margin": 0.05, "all methods": {"on_each_member's_sign": {"agree": 5, "disagree": 0}, "on_each_pair's_order": {"agree": 9, "disagree": 0, "too_close_to_tell": 1}}, "PBE0-D3(BJ) against ωB97M-V": {"on_each_member's_sign": {"agree": 5, "disagree": 0}, "on_each_pair's_order": {"agree": 9, "disagree": 0, "too_close_to_tell": 1}, "mean_difference": 0.192, "mean_absolute_difference_as_percent_of_the_mean_size": 35.4, "mean_absolute_difference_in_changes_between_members_as_percent_of_their_mean_size": 28.2}, "r²SCAN-D4 against ωB97M-V": {"on_each_member's_sign": {"agree": 5, "disagree": 0}, "on_each_pair's_order": {"agree": 9, "disagree": 0, "too_close_to_tell": 1}, "mean_difference": 0.238, "mean_absolute_difference_as_percent_of_the_mean_size": 43.0, "mean_absolute_difference_in_changes_between_members_as_percent_of_their_mean_size": 33.2}, "B2GP-PLYP-D3(BJ) against ωB97M-V": {"on_each_member's_sign": {"agree": 5, "disagree": 0}, "on_each_pair's_order": {"agree": 9, "disagree": 0, "too_close_to_tell": 1}, "mean_difference": 0.23, "mean_absolute_difference_as_percent_of_the_mean_size": 41.5, "mean_absolute_difference_in_changes_between_members_as_percent_of_their_mean_size": 23.8}, "CCSD(T) against ωB97M-V": {"on_each_member's_sign": {"agree": 5, "disagree": 0}, "on_each_pair's_order": {"agree": 9, "disagree": 0, "too_close_to_tell": 1}, "mean_difference": 0.058, "mean_absolute_difference_as_percent_of_the_mean_size": 17.0, "mean_absolute_difference_in_changes_between_members_as_percent_of_their_mean_size": 16.2}}}, {"quantity": "the threshold at 0 K of dissociative ionisation, in eV", "methods_and_checks": ["A threshold is the least energy that an electron has to bring for the parts at rest, with no barrier or resonance calculated, and a negative one means that the step gives out energy. Single points in PySCF, in a triple-zeta basis with diffuse functions (quadruple zeta for CCSD(T)), on ωB97X-D3(BJ) structures, with a shared spin–orbit shift and, unless the value is vertical, zero-point energy. A member may never have been made. Each ion has the lowest form that any start reached. Other isomers weren't searched for, and may lie lower. The check that follows covers only the members that are marked as within it. On 16 measured thresholds of dissociative ionisation (of halomethanes, three hydrides and three carbonyls), ωB97M-V is off by a mean of 0.25 eV (2.1%), which passes the limit of 3% that was set beforehand, as do its trends."], "members": [{"member": "e⁻ + TaBr → Ta⁺ + Br + 2 e⁻", "note": "The methods disagree on the spin of TaBr: the quintet is lower in PBE0-D3(BJ) and r²SCAN-D4, by up to 0.28 eV. The relaxed TaBr is taken as the triplet in every method. The methods disagree on the spin of TaBr: the singlet is lower in r²SCAN-D4, by up to 0.02 eV. The relaxed TaBr is taken as the triplet in every method. Its own record has more doubts.", "ωB97M-V": 11.2, "PBE0-D3(BJ)": 11.03, "r²SCAN-D4": 11.01, "B2GP-PLYP-D3(BJ)": 11.2, "CCSD(T)": 11.2}, {"member": "e⁻ + TaClBr → TaCl⁺ + Br + 2 e⁻", "note": "The methods disagree on the spin of TaClBr: the doublet is lower in ωB97M-V, by up to 0.02 eV. The relaxed TaClBr is taken as the quartet in every method.", "ωB97M-V": 11.77, "PBE0-D3(BJ)": 11.89, "r²SCAN-D4": 11.96, "B2GP-PLYP-D3(BJ)": 11.94, "CCSD(T)": 11.88}, {"member": "e⁻ + TaCl2Br → TaCl2⁺ + Br + 2 e⁻", "note": "The methods disagree on the spin of TaCl2Br: the singlet is lower in ωB97M-V, by up to 0.04 eV. The relaxed TaCl2Br is taken as the triplet in every method.", "ωB97M-V": 11.76, "PBE0-D3(BJ)": 11.82, "r²SCAN-D4": 11.85, "B2GP-PLYP-D3(BJ)": 11.83, "CCSD(T)": 11.81}, {"member": "e⁻ + TaCl3Br → TaCl3⁺ + Br + 2 e⁻", "ωB97M-V": 11.21, "PBE0-D3(BJ)": 11.28, "r²SCAN-D4": 11.28, "B2GP-PLYP-D3(BJ)": 11.28, "CCSD(T)": 11.19}, {"member": "e⁻ + TaCl4Br → TaCl4⁺ + Br + 2 e⁻", "ωB97M-V": 10.0, "PBE0-D3(BJ)": 10.11, "r²SCAN-D4": 10.13, "B2GP-PLYP-D3(BJ)": 10.13, "CCSD(T)": 10.05}], "agreement": {"margin": 0.05, "all methods": {"on_each_member's_sign": {"agree": 5, "disagree": 0}, "on_each_pair's_order": {"agree": 8, "disagree": 0, "too_close_to_tell": 2}}, "PBE0-D3(BJ) against ωB97M-V": {"on_each_member's_sign": {"agree": 5, "disagree": 0}, "on_each_pair's_order": {"agree": 8, "disagree": 0, "too_close_to_tell": 2}, "mean_difference": 0.038, "mean_absolute_difference_as_percent_of_the_mean_size": 0.9, "mean_absolute_difference_in_changes_between_members_as_percent_of_their_mean_size": 15.4}, "r²SCAN-D4 against ωB97M-V": {"on_each_member's_sign": {"agree": 5, "disagree": 0}, "on_each_pair's_order": {"agree": 8, "disagree": 0, "too_close_to_tell": 2}, "mean_difference": 0.058, "mean_absolute_difference_as_percent_of_the_mean_size": 1.2, "mean_absolute_difference_in_changes_between_members_as_percent_of_their_mean_size": 20.0}, "B2GP-PLYP-D3(BJ) against ωB97M-V": {"on_each_member's_sign": {"agree": 5, "disagree": 0}, "on_each_pair's_order": {"agree": 8, "disagree": 0, "too_close_to_tell": 2}, "mean_difference": 0.088, "mean_absolute_difference_as_percent_of_the_mean_size": 0.8, "mean_absolute_difference_in_changes_between_members_as_percent_of_their_mean_size": 9.8}, "CCSD(T) against ωB97M-V": {"on_each_member's_sign": {"agree": 5, "disagree": 0}, "on_each_pair's_order": {"agree": 8, "disagree": 0, "too_close_to_tell": 2}, "mean_difference": 0.038, "mean_absolute_difference_as_percent_of_the_mean_size": 0.4, "mean_absolute_difference_in_changes_between_members_as_percent_of_their_mean_size": 7.6}}}, {"quantity": "the threshold at 0 K of dissociative attachment, with the electron on what remains, in eV", "methods_and_checks": ["A threshold is the least energy that an electron has to bring for the parts at rest, with no barrier or resonance calculated, and a negative one means that the step gives out energy. Single points in PySCF, in a triple-zeta basis with diffuse functions (quadruple zeta for CCSD(T)), on ωB97X-D3(BJ) structures, with a shared spin–orbit shift and, unless the value is vertical, zero-point energy. A member may never have been made. Each ion has the lowest form that any start reached. Other isomers weren't searched for, and may lie lower. Thresholds of attachment aren't checked against measurements."], "members": [{"member": "e⁻ + TaBr → Ta⁻ + Br", "note": "The methods disagree on the spin of TaBr: the quintet is lower in PBE0-D3(BJ) and r²SCAN-D4, by up to 0.28 eV. The relaxed TaBr is taken as the triplet in every method. The methods disagree on the spin of TaBr: the singlet is lower in r²SCAN-D4, by up to 0.02 eV. The relaxed TaBr is taken as the triplet in every method. Its own record has more doubts.", "ωB97M-V": 3.71, "PBE0-D3(BJ)": 3.5, "r²SCAN-D4": 3.54, "B2GP-PLYP-D3(BJ)": 3.8, "CCSD(T)": 3.59}, {"member": "e⁻ + TaClBr → TaCl⁻ + Br", "note": "The methods disagree on the spin of TaClBr: the doublet is lower in ωB97M-V, by up to 0.02 eV. The relaxed TaClBr is taken as the quartet in every method. The spin–orbit shift, which is only rough for a transition metal's ions, is 0.50 eV for this value.", "ωB97M-V": 3.03, "PBE0-D3(BJ)": 3.39, "r²SCAN-D4": 3.53, "B2GP-PLYP-D3(BJ)": 3.36, "CCSD(T)": 3.18}, {"member": "e⁻ + TaCl2Br → TaCl2⁻ + Br", "note": "The methods disagree on the spin of TaCl2Br: the singlet is lower in ωB97M-V, by up to 0.04 eV. The relaxed TaCl2Br is taken as the triplet in every method. The methods disagree on the spin of TaCl2⁻: the singlet is lower in r²SCAN-D4, by up to 0.10 eV. The relaxed TaCl2⁻ is taken as the triplet in every method.", "ωB97M-V": 2.34, "PBE0-D3(BJ)": 2.72, "r²SCAN-D4": 2.96, "B2GP-PLYP-D3(BJ)": 2.56, "CCSD(T)": 2.37}, {"member": "e⁻ + TaCl3Br → TaCl3⁻ + Br", "note": "The doublet of TaCl3⁻ lies too close to its quartet to be sure of its spin.", "ωB97M-V": 2.25, "PBE0-D3(BJ)": 2.35, "r²SCAN-D4": 2.51, "B2GP-PLYP-D3(BJ)": 2.54, "CCSD(T)": 2.29}, {"member": "e⁻ + TaCl4Br → TaCl4⁻ + Br", "note": "The singlet of TaCl4⁻ lies too close to its triplet to be sure of its spin.", "ωB97M-V": 0.82, "PBE0-D3(BJ)": 1.18, "r²SCAN-D4": 1.41, "B2GP-PLYP-D3(BJ)": 1.36, "CCSD(T)": 1.09}], "agreement": {"margin": 0.05, "all methods": {"on_each_member's_sign": {"agree": 5, "disagree": 0}, "on_each_pair's_order": {"agree": 8, "disagree": 0, "too_close_to_tell": 2}}, "PBE0-D3(BJ) against ωB97M-V": {"on_each_member's_sign": {"agree": 5, "disagree": 0}, "on_each_pair's_order": {"agree": 10, "disagree": 0}, "mean_difference": 0.198, "mean_absolute_difference_as_percent_of_the_mean_size": 11.6, "mean_absolute_difference_in_changes_between_members_as_percent_of_their_mean_size": 22.0}, "r²SCAN-D4 against ωB97M-V": {"on_each_member's_sign": {"agree": 5, "disagree": 0}, "on_each_pair's_order": {"agree": 9, "disagree": 0, "too_close_to_tell": 1}, "mean_difference": 0.36, "mean_absolute_difference_as_percent_of_the_mean_size": 17.6, "mean_absolute_difference_in_changes_between_members_as_percent_of_their_mean_size": 29.1}, "B2GP-PLYP-D3(BJ) against ωB97M-V": {"on_each_member's_sign": {"agree": 5, "disagree": 0}, "on_each_pair's_order": {"agree": 9, "disagree": 0, "too_close_to_tell": 1}, "mean_difference": 0.294, "mean_absolute_difference_as_percent_of_the_mean_size": 12.1, "mean_absolute_difference_in_changes_between_members_as_percent_of_their_mean_size": 15.4}, "CCSD(T) against ωB97M-V": {"on_each_member's_sign": {"agree": 5, "disagree": 0}, "on_each_pair's_order": {"agree": 10, "disagree": 0}, "mean_difference": 0.074, "mean_absolute_difference_as_percent_of_the_mean_size": 5.0, "mean_absolute_difference_in_changes_between_members_as_percent_of_their_mean_size": 13.7}}}]}